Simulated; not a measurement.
{"formula": "Li3RhO4", "space_group": "C2/m", "property": "altermagnetism and spin splitting", "method": {"name": "r²SCAN", "program": "dft", "known_error": "Its classing of a given order agreed with a second analysis for all 137 antiferromagnets in our tests, so it is as sure as the calculated order and structure."}, "notes": ["The remaining notes are on the crystal's structure and ground state.", "r²SCAN can choose the wrong magnetic order, or give one to a crystal that really has none."], "caution": "The crystal's structure or ground state is in some doubt; see the notes after the results.", "structure": {"cell": {"a": 9.658, "b": 2.994, "c": 4.97, "beta": 102.58}, "sites": [["Li", "2a", 0, 0, 0], ["Li", "4i", 0.2521, 0, 0.7645], ["Rh", "2d", 0, 0.5, 0.5], ["O", "4i", 0.1145, 0, 0.3883], ["O", "4i", 0.3807, 0, 0.1458]], "relaxed_in": "r²SCAN", "starting_structure": "a calculated one from the Open Quantum Materials Database"}, "values": {"is_altermagnet": false, "largest_spin_moment_within_a_sphere_μB": 0.86}, "ground_state": {"method": "r²SCAN", "program": "dft", "energy_above_hull_meV_per_atom": 0, "magnetic_order": "antiferromagnetic"}, "notes_on_the_results": {"notes": ["In the calculated order, spins are parallel out to 2.99 Å, and opposed in all of the Rh–Rh pairs at 4.97 Å and in none at 5.06 Å. The real crystal's pattern can be another.", "It isn't an altermagnet, since a translation takes one spin's atoms to the other's, which makes the two spins' bands the same at every k-point. None of the orders that were searched is one.", "The remaining notes are on the crystal's structure and ground state.", "Without a U, the gap in r²SCAN of a compound with moments on an open d shell can be several times too narrow.", "The ground state leaves out spin–orbit coupling, which is strong on Rh, and can change or remove the moments, and with them the order and any gap."]}}